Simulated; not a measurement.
{"material": "amorphous SiO₂/largely crystalline HfO₂ with an oxide layer of 75% Ce and 25% Sr", "family": "dipole layers between amorphous silica and largely crystalline hafnia", "design": {"dopant": "Sr", "codopant": "Ce", "share": 75}, "added_cations_1e14_per_cm2": {"Ce": 5.44, "Sr": 1.81}, "method": "Learned potentials made this structure. NEP89 quenched the two films, and PET-MAD relaxed them, and then, with every mass set to 25 u, melted the middle of the stack at 5000 K, held it at 3200 K for 4.5 ps, cooled it to 1400 K in 9 ps and then to 100 K, and relaxed it. r²SCAN at 500 eV (PAW, Γ point, dipole correction) then relaxed it for up to 12 steps, towards 0.12 eV/Å. Atoms tagged 0 stayed where the potentials put them, and those tagged 2 moved as one body. The undoped stacks' and crystalline oxides' values were calculated beforehand in the DFT code, with the same PAW files. A threshold shift is the vacuum step of a blank, which is the same stack with a layer of HfO₂, less this stack's.", "check_against_measurements": "This method missed its check: for six elements, differences between mean shifts were 0.32 V off, where 0.25 was allowed and predicting no change gives 0.44. That supports a large change's direction, and not its size. The other quantities are unchecked. No measured shift was compared for Ce. Measured with Sr alone, in other stacks: the most negative of five caps of unknown dose (Kirsch et al., Applied Physics Letters, 2008), whose shifts were 0.25 to 0.6 V in size (Sivasubramani et al., VLSI Symposium 2007).", "limits": "There is no silicon channel, gate metal or fixed charge, and the layer was put at the interface by hand. The potentials have no explicit long-range electrostatics. PET-MAD's energies favour large dipoles more than r²SCAN's do, so it probably exaggerates differences between layers. The slab's free faces can set its gap. The melt's height is fixed by an assumed volume for each oxide, which the added thickness mostly repeats.", "note": "This is one small glass. Its step scatters from glass to glass by 0.6 to 1.2 V, depending on the layer, so only the mean of many is a prediction. A state's shares are as the DFT code divides it among the atoms, and another division would give other shares.", "zero_of_the_shifts": "The blank only adds HfO₂ to HfO₂, which should shift nothing, yet its vacuum step lies 0.26 ± 0.05 V from that of the stack with no layer, for an unknown cause. So the zero of these shifts is unsure by about that much, and those from the blank were mostly more negative than the measured ones.", "threshold_shift_of_all_cells_V": {"mean": -0.599, "standard_error": 0.063, "cells": 122, "mean_from_the_stack_with_no_layer": -0.347}, "r2SCAN": {"vacuum_step_hafnia_less_silica_eV": -0.974, "slab_gap_eV": 1.635, "highest_filled_state_shares": {"O": 0.93, "Si": 0.0, "Hf": 0.03, "Ce": 0.04, "Sr": 0.0}, "lowest_empty_state_shares": {"O": 0.04, "Si": 0.0, "Hf": 0.0, "Ce": 0.96, "Sr": 0.0}, "threshold_shift_V": -0.415, "largest_force_left_eV_per_angstrom": 0.619, "dopants": {"Ce": {"effective_coordination_number": 4.72, "oxygen_bond_angstrom": 2.234, "share_of_its_oxygens_on_Si": 0.31, "share_of_its_oxygens_on_Hf": 0.54}, "Sr": {"effective_coordination_number": 5.13, "oxygen_bond_angstrom": 2.566, "share_of_its_oxygens_on_Si": 0.44, "share_of_its_oxygens_on_Hf": 0.44}}, "Si_O_Si_bridges": 44, "oxygens_on_one_Si": 8, "O_O_bonds": 0}, "structure_from_the_learned_potentials": {"cell_angstrom": [10.5, 10.5, 29.0], "elements": "O O O Si O O Si Si O O O O O O Si O O Si Si O O O Si O O Si Si Si Si O O O Si Si O O O O O O O O O Si O Si O O O O O O Si Si Si O Si O Si O Si O O Si O Si Si O O O O O O O Hf O O O Hf O O O Hf O O O O Hf Hf Hf O Hf Hf Hf O Hf Hf O Hf O Hf Hf O O O Hf Hf O O O O O Hf O O O Hf O O O Hf Hf O Hf O Hf Hf O O O O O O O O O Hf O O O O O O O O Ce O O O Ce O O O O Sr O Ce O O O Sr Ce Ce Ce O O", "tags": "0010101110110011100001100000111101010111100011001100110001111111000011002121222112111212221121211121112122122111121222122221211111122211222212121111111111111111111111", "positions_angstrom": [[1.993, 1.491, 8.647], [4.124, 2.274, 7.25], [2.994, 7.323, 11.092], [9.264, 4.665, 5.726], [8.899, 9.053, 9.944], [5.684, 2.677, 5.218], [4.688, 10.117, 9.293], [3.198, 3.377, 11.31], [7.908, 0.845, 9.968], [8.797, 4.752, 7.28], [7.83, 6.72, 9.753], [0.686, 5.865, 9.692], [2.145, 7.383, 7.71], [10.11, 0.345, 8.402], [6.612, 5.683, 9.945], [9.785, 7.19, 11.514], [3.326, 3.401, 9.658], [0.971, 0.713, 7.639], [4.201, 2.12, 5.644], [4.209, 0.537, 5.282], [8.827, 8.846, 5.735], [4.277, 2.372, 12.034], [8.702, 10.328, 8.982], [0.707, 1.694, 6.356], [6.186, 9.282, 5.715], [2.077, 8.446, 6.477], [9.853, 7.606, 6.045], [4.667, 9.713, 6.103], [6.66, 0.013, 13.8], [5.057, 6.908, 12.746], [7.046, 4.754, 11.247], [6.57, 4.72, 8.662], [0.854, 7.152, 8.674], [8.424, 3.786, 11.169], [7.365, 2.613, 7.349], [3.818, 4.843, 11.785], [4.688, 10.034, 7.691], [5.984, 9.381, 10.056], [9.822, 6.536, 18.287], [1.057, 8.386, 9.758], [1.334, 10.348, 18.487], [10.065, 7.369, 7.671], [2.804, 2.816, 5.071], [7.881, 3.848, 8.267], [3.307, 9.678, 9.954], [6.5, 0.371, 10.603], [1.689, 9.894, 7.082], [1.978, 3.761, 7.348], [9.765, 4.571, 11.617], [5.209, 6.388, 10.178], [3.549, 8.567, 5.802], [7.71, 10.076, 7.738], [4.207, 6.37, 11.455], [0.213, 5.879, 11.284], [2.926, 2.761, 8.217], [8.186, 3.61, 5.052], [1.425, 3.113, 5.963], [9.897, 2.736, 14.789], [8.473, 7.778, 10.794], [7.449, 7.987, 12.024], [6.452, 7.637, 13.224], [5.23, 1.093, 9.832], [6.525, 0.496, 12.203], [2.253, 8.768, 10.821], [9.304, 6.249, 5.309], [7.235, 2.443, 5.727], [7.643, 9.903, 6.128], [7.726, 0.898, 5.436], [8.658, 3.429, 9.602], [1.767, 3.042, 11.963], [0.268, 4.088, 5.392], [0.856, 7.983, 5.494], [8.255, 4.863, 23.895], [1.106, 8.344, 16.7], [1.711, 3.111, 23.519], [8.918, 3.709, 17.886], [8.253, 1.364, 23.891], [0.239, 10.112, 22.134], [9.626, 8.361, 22.42], [3.657, 1.376, 20.178], [3.58, 1.209, 16.343], [0.237, 3.113, 22.132], [5.505, 4.854, 18.506], [1.047, 2.795, 19.084], [9.465, 4.764, 20.261], [2.962, 10.118, 21.936], [7.035, 8.14, 19.85], [1.712, 10.112, 23.521], [1.712, 6.61, 23.515], [6.962, 6.611, 23.523], [9.727, 5.64, 14.908], [2.798, 3.218, 19.765], [4.378, 8.363, 22.418], [2.79, 10.041, 19.805], [3.006, 8.364, 23.887], [8.172, 10.014, 19.731], [3.011, 6.651, 19.87], [4.189, 8.46, 20.337], [6.958, 3.111, 23.52], [8.171, 10.45, 14.328], [8.055, 3.223, 19.685], [3.165, 4.299, 16.145], [0.563, 1.362, 23.947], [6.32, 2.961, 18.618], [3.006, 4.861, 23.886], [9.625, 1.362, 22.42], [0.222, 4.5, 18.372], [5.814, 8.365, 23.948], [5.488, 3.11, 22.13], [9.156, 9.759, 17.992], [8.866, 1.382, 20.185], [7.098, 6.167, 17.899], [5.509, 8.538, 18.649], [2.964, 6.613, 21.932], [4.212, 4.868, 20.274], [5.49, 6.613, 22.133], [4.373, 1.361, 22.42], [0.565, 4.864, 23.945], [5.913, 9.06, 13.814], [8.213, 10.112, 21.936], [6.961, 10.112, 23.52], [9.624, 4.862, 22.42], [8.256, 8.362, 23.893], [2.298, 10.076, 16.615], [0.565, 8.359, 23.946], [8.238, 6.486, 19.679], [0.149, 8.448, 18.402], [1.752, 5.198, 19.559], [2.72, 3.274, 14.551], [1.702, 8.157, 19.736], [6.922, 4.948, 20.064], [8.212, 6.612, 21.937], [0.24, 6.611, 22.126], [5.813, 4.862, 23.944], [3.874, 9.793, 18.142], [1.265, 4.482, 16.688], [4.377, 4.861, 22.416], [5.812, 1.361, 23.946], [2.959, 3.107, 21.932], [3.004, 1.363, 23.895], [5.138, 5.054, 16.416], [8.21, 3.115, 21.936], [1.194, 5.841, 12.552], [5.492, 10.113, 22.127], [9.476, 8.385, 20.273], [4.644, 7.309, 15.643], [6.359, 10.43, 18.947], [4.328, 6.765, 18.317], [7.476, 1.311, 16.713], [8.046, 5.295, 15.907], [5.814, 8.658, 16.705], [2.958, 6.11, 15.224], [3.777, 3.569, 18.034], [6.901, 6.787, 14.507], [1.192, 7.768, 14.23], [5.704, 1.14, 14.481], [5.464, 1.213, 17.229], [6.969, 3.844, 14.688], [3.254, 8.978, 15.198], [1.874, 9.409, 12.224], [2.913, 0.848, 13.571], [0.699, 3.992, 13.87], [9.346, 0.925, 15.913], [6.065, 3.023, 13.14], [0.904, 0.345, 15.39], [8.037, 2.667, 12.206]]}, "structure_after_r2SCAN": {"cell_angstrom": [10.5, 10.5, 29.0], "elements": "O O O Si O O Si Si O O O O O O Si O O Si Si O O O Si O O Si Si Si Si O O O Si Si O O O O O O O O O Si O Si O O O O O O Si Si Si O Si O Si O Si O O Si O Si Si O O O O O O O Hf O O O Hf O O O Hf O O O O Hf Hf Hf O Hf Hf Hf O Hf Hf O Hf O Hf Hf O O O Hf Hf O O O O O Hf O O O Hf O O O Hf Hf O Hf O Hf Hf O O O O O O O O O Hf O O O O O O O O Ce O O O Ce O O O O Sr O Ce O O O Sr Ce Ce Ce O O", "tags": "0010101110110011100001100000111101010111100011001100110001111111000011002121222112111212221121211121112122122111121222122221211111122211222212121111111111111111111111", "positions_angstrom": [[1.993, 1.491, 8.647], [4.124, 2.274, 7.25], [2.996, 7.418, 10.941], [9.264, 4.665, 5.726], [8.916, 9.145, 9.934], [5.684, 2.677, 5.218], [4.632, 10.196, 9.277], [3.168, 3.528, 11.201], [7.881, 0.935, 9.909], [8.797, 4.752, 7.28], [7.835, 6.805, 9.628], [0.715, 5.887, 9.707], [2.145, 7.383, 7.71], [10.11, 0.345, 8.402], [6.62, 5.767, 9.851], [9.755, 7.23, 11.441], [3.361, 3.5, 9.575], [0.971, 0.713, 7.639], [4.201, 2.12, 5.644], [4.209, 0.537, 5.282], [8.827, 8.846, 5.735], [4.241, 2.489, 11.904], [8.688, 10.389, 8.968], [0.707, 1.694, 6.356], [6.186, 9.282, 5.715], [2.077, 8.446, 6.477], [9.853, 7.606, 6.045], [4.667, 9.713, 6.103], [6.623, 0.191, 13.671], [5.052, 7.037, 12.609], [7.052, 4.91, 11.208], [6.57, 4.733, 8.628], [0.854, 7.152, 8.674], [8.401, 3.897, 11.195], [7.365, 2.613, 7.349], [3.827, 4.971, 11.654], [4.688, 10.034, 7.691], [5.92, 9.482, 10.051], [9.99, 7.515, 17.935], [1.008, 8.444, 9.67], [1.356, 11.376, 18.086], [10.065, 7.369, 7.671], [2.804, 2.816, 5.071], [7.881, 3.848, 8.267], [3.241, 9.831, 9.983], [6.458, 0.489, 10.519], [1.689, 9.894, 7.082], [1.978, 3.761, 7.348], [9.757, 4.64, 11.645], [5.219, 6.488, 10.046], [3.549, 8.567, 5.802], [7.71, 10.076, 7.738], [4.217, 6.489, 11.321], [0.213, 5.93, 11.296], [2.926, 2.761, 8.217], [8.186, 3.61, 5.052], [1.425, 3.113, 5.963], [9.405, 3.371, 14.821], [8.473, 7.84, 10.701], [7.428, 8.126, 11.88], [6.436, 7.779, 13.072], [5.187, 1.19, 9.731], [6.465, 0.691, 12.1], [2.182, 8.809, 10.723], [9.304, 6.249, 5.309], [7.235, 2.443, 5.727], [7.643, 9.903, 6.128], [7.726, 0.898, 5.436], [8.636, 3.484, 9.636], [1.749, 3.125, 11.795], [0.268, 4.088, 5.392], [0.856, 7.983, 5.494], [8.25, 5.861, 23.543], [0.676, 9.777, 16.132], [1.705, 4.108, 23.167], [9.06, 4.534, 17.594], [8.247, 2.362, 23.539], [0.234, 11.11, 21.782], [9.62, 9.359, 22.068], [3.701, 2.359, 19.843], [3.585, 2.428, 16.074], [0.232, 4.111, 21.78], [5.579, 5.806, 18.23], [1.078, 3.794, 18.872], [9.523, 5.745, 19.882], [2.957, 11.116, 21.584], [7.084, 9.057, 19.365], [1.706, 11.109, 23.169], [1.706, 7.608, 23.163], [6.957, 7.609, 23.171], [9.793, 6.037, 14.866], [2.849, 4.21, 19.461], [4.372, 9.361, 22.066], [2.813, 11.061, 19.409], [3.0, 9.361, 23.535], [8.165, 11.004, 19.412], [3.083, 7.649, 19.52], [4.202, 9.498, 19.975], [6.953, 4.108, 23.168], [8.142, 10.624, 14.156], [8.127, 4.192, 19.369], [3.298, 4.988, 15.869], [0.557, 2.36, 23.595], [6.488, 3.953, 18.154], [3.0, 5.858, 23.534], [9.62, 2.359, 22.068], [0.309, 5.429, 18.002], [5.809, 9.363, 23.596], [5.482, 4.108, 21.778], [9.136, 10.754, 17.698], [8.906, 2.357, 19.867], [7.312, 6.804, 17.524], [5.521, 9.626, 18.313], [2.959, 7.611, 21.58], [4.244, 5.867, 19.955], [5.484, 7.611, 21.781], [4.367, 2.358, 22.068], [0.559, 5.862, 23.593], [5.864, 9.23, 13.619], [8.208, 11.11, 21.584], [6.955, 11.109, 23.168], [9.618, 5.86, 22.068], [8.25, 9.359, 23.541], [2.307, 11.245, 16.201], [0.559, 9.357, 23.594], [8.306, 7.416, 19.257], [0.153, 9.467, 18.023], [1.867, 6.207, 19.058], [2.826, 4.137, 14.167], [1.79, 9.135, 19.203], [6.962, 5.915, 19.783], [8.207, 7.609, 21.585], [0.234, 7.609, 21.774], [5.808, 5.859, 23.592], [3.887, 10.858, 17.717], [1.346, 5.003, 16.313], [4.371, 5.859, 22.064], [5.806, 2.359, 23.594], [2.953, 4.105, 21.58], [2.999, 2.361, 23.543], [5.13, 5.986, 16.172], [8.204, 4.113, 21.584], [1.193, 5.985, 12.549], [5.486, 11.11, 21.775], [9.519, 9.397, 19.892], [4.596, 8.113, 15.508], [6.383, 11.449, 18.643], [4.458, 7.749, 18.021], [7.596, 1.966, 16.382], [8.002, 5.419, 15.658], [5.891, 9.493, 16.379], [2.888, 6.906, 15.202], [3.911, 4.444, 17.789], [6.994, 6.985, 14.324], [0.916, 8.062, 14.173], [5.714, 1.33, 14.383], [5.587, 2.244, 16.758], [6.25, 3.972, 14.912], [3.137, 9.907, 14.998], [1.69, 9.405, 12.11], [2.579, 0.955, 12.87], [0.722, 4.198, 14.016], [9.372, 1.315, 15.57], [5.892, 3.215, 13.088], [1.051, 1.698, 14.856], [7.944, 2.847, 12.284]]}, "run_times": ["melt and quench of 2 cells with the learned potential PET-MAD, 64 runs (166 atoms): 2,033 to 5,588 s each on 4 vCPUs (AMD EPYC, Intel Xeon).", "r²SCAN relaxation, 128 runs (166 atoms): 487 to 14,001 s each on 16 vCPUs (AMD EPYC, Intel Xeon).", "HSE06 single point, 4 runs (166 atoms): 531 to 1,068 s each on 16 vCPUs (AMD EPYC, Intel Xeon)."]}